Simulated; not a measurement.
{"material": "amorphous SiO₂/largely crystalline HfO₂ with an oxide layer of 75% W and 25% Sr", "family": "dipole layers between amorphous silica and largely crystalline hafnia", "design": {"dopant": "W", "codopant": "Sr", "share": 25}, "added_cations_1e14_per_cm2": {"Sr": 1.81, "W": 5.44}, "method": "Learned potentials made this structure. NEP89 quenched the two films, and PET-MAD relaxed them, and then, with every mass set to 25 u, melted the middle of the stack at 5000 K, held it at 3200 K for 4.5 ps, cooled it to 1400 K in 9 ps and then to 100 K, and relaxed it. r²SCAN at 500 eV (PAW, Γ point, dipole correction) then relaxed it for up to 12 steps, towards 0.12 eV/Å. Atoms tagged 0 stayed where the potentials put them, and those tagged 2 moved as one body. The undoped stacks' and crystalline oxides' values were calculated beforehand in the DFT code, with the same PAW files. A threshold shift is the vacuum step of a blank, which is the same stack with a layer of HfO₂, less this stack's.", "check_against_measurements": "This method missed its check: for six elements, differences between mean shifts were 0.32 V off, where 0.25 was allowed and predicting no change gives 0.44. That supports a large change's direction, and not its size. The other quantities are unchecked. Measured with Sr alone, in other stacks: the most negative of five caps of unknown dose (Kirsch et al., Applied Physics Letters, 2008), whose shifts were 0.25 to 0.6 V in size (Sivasubramani et al., VLSI Symposium 2007). No measured shift was compared for W.", "limits": "There is no silicon channel, gate metal or fixed charge, and the layer was put at the interface by hand. The potentials have no explicit long-range electrostatics. PET-MAD's energies favour large dipoles more than r²SCAN's do, so it probably exaggerates differences between layers. The slab's free faces can set its gap. The melt's height is fixed by an assumed volume for each oxide, which the added thickness mostly repeats.", "note": "This is one small glass. Its step scatters from glass to glass by 0.6 to 1.2 V, depending on the layer, so only the mean of many is a prediction. A state's shares are as the DFT code divides it among the atoms, and another division would give other shares.", "zero_of_the_shifts": "The blank only adds HfO₂ to HfO₂, which should shift nothing, yet its vacuum step lies 0.26 ± 0.05 V from that of the stack with no layer, for an unknown cause. So the zero of these shifts is unsure by about that much, and those from the blank were mostly more negative than the measured ones.", "threshold_shift_of_all_cells_V": {"mean": -0.501, "standard_error": 0.077, "cells": 128, "mean_from_the_stack_with_no_layer": -0.236}, "r2SCAN": {"vacuum_step_hafnia_less_silica_eV": -2.309, "slab_gap_eV": 1.589, "highest_filled_state_shares": {"O": 0.93, "Si": 0.05, "Hf": 0.0, "Sr": 0.01, "W": 0.0}, "lowest_empty_state_shares": {"O": 0.34, "Si": 0.0, "Hf": 0.04, "Sr": 0.0, "W": 0.62}, "threshold_shift_V": 0.619, "largest_force_left_eV_per_angstrom": 0.911, "dopants": {"Sr": {"effective_coordination_number": 7.27, "oxygen_bond_angstrom": 2.65, "share_of_its_oxygens_on_Si": 0.31, "share_of_its_oxygens_on_Hf": 0.25}, "W": {"effective_coordination_number": 3.93, "oxygen_bond_angstrom": 1.793, "share_of_its_oxygens_on_Si": 0.09, "share_of_its_oxygens_on_Hf": 0.36}}, "Si_O_Si_bridges": 47, "oxygens_on_one_Si": 3, "O_O_bonds": 0}, "structure_from_the_learned_potentials": {"cell_angstrom": [10.5, 10.5, 30.0], "elements": "O O O O O O O O O Si O O Si Si O Si Si Si O O O O O O O Si O O O O O Si O O O O O O O O O O Si Si Si O Si O O O Si O O O Si Si O O Si Si Si O Si O Si Si O O Si O Si Si O Hf O O O O O O O Hf Hf O O O Hf Hf O Hf O O O Hf Hf O Hf O O O Hf O O O O O O Hf O O O O Hf O O Hf O Hf Hf O O O O Hf O Hf O O O O O Hf O Hf Hf O Hf Hf O Hf O Hf O O O O O O Sr O O O O W O O O O O O W O W W O W O O O Sr O W", "tags": "1001000100101011101011011101100011011110001100100000001011101111101100002221211212211121211222111111121212112122211111221221121112222212212221221111111111111111111111111111", "positions_angstrom": [[2.876, 2.413, 10.119], [7.977, 2.748, 6.728], [0.426, 9.484, 7.311], [0.282, 1.965, 17.264], [2.584, 2.646, 5.601], [4.185, 0.449, 6.062], [9.515, 9.741, 5.124], [1.544, 5.72, 9.683], [2.039, 4.202, 7.627], [7.746, 1.691, 7.924], [0.785, 1.019, 9.999], [6.371, 1.012, 7.467], [2.284, 1.123, 9.344], [0.568, 9.525, 5.684], [2.708, 0.446, 16.6], [5.317, 5.052, 9.522], [1.541, 5.71, 11.298], [9.56, 9.828, 8.098], [5.684, 0.213, 10.175], [1.297, 8.131, 5.187], [8.58, 6.152, 9.989], [3.188, 10.326, 9.572], [8.597, 4.931, 5.487], [9.272, 8.02, 11.795], [7.539, 1.997, 9.505], [2.709, 2.799, 11.7], [0.085, 3.268, 6.099], [7.515, 6.679, 12.461], [5.848, 4.654, 12.724], [8.351, 9.051, 7.343], [9.152, 0.88, 7.928], [5.559, 10.349, 6.72], [4.077, 2.722, 12.534], [0.088, 6.085, 11.882], [2.138, 6.81, 7.363], [4.422, 8.378, 10.481], [9.637, 9.297, 9.592], [6.567, 2.137, 11.878], [2.002, 4.241, 11.8], [9.245, 4.48, 8.071], [2.243, 1.184, 7.753], [7.773, 6.522, 7.438], [8.918, 6.363, 11.594], [3.755, 8.005, 11.959], [9.147, 3.828, 6.563], [1.614, 5.299, 5.304], [5.444, 3.317, 11.92], [8.038, 7.598, 5.101], [1.598, 0.23, 5.351], [6.657, 4.666, 8.698], [1.607, 3.85, 6.109], [4.051, 5.562, 8.621], [10.165, 6.702, 6.467], [6.602, 9.758, 5.58], [6.941, 1.067, 10.706], [1.216, 6.734, 6.028], [1.762, 1.664, 12.374], [5.758, 6.177, 10.574], [4.652, 9.644, 9.515], [2.69, 1.112, 6.184], [6.025, 6.196, 12.182], [2.587, 6.822, 11.797], [9.248, 9.45, 11.142], [3.016, 9.149, 12.732], [0.476, 1.112, 11.601], [8.066, 5.465, 8.618], [5.033, 3.725, 10.396], [7.995, 10.463, 11.268], [8.619, 6.443, 6.065], [5.19, 9.317, 7.952], [2.451, 5.576, 8.375], [8.099, 9.102, 5.731], [5.566, 3.904, 23.081], [4.096, 7.405, 24.469], [2.8, 2.158, 24.844], [4.295, 5.849, 20.784], [5.242, 9.155, 24.894], [4.214, 9.092, 20.961], [2.578, 5.239, 16.077], [8.095, 3.906, 22.891], [7.007, 5.641, 21.178], [6.682, 5.655, 23.372], [1.431, 2.158, 23.369], [1.709, 2.215, 21.217], [9.451, 5.815, 20.59], [1.693, 0.406, 19.388], [1.433, 9.157, 23.366], [0.641, 5.397, 19.391], [10.494, 2.155, 24.895], [3.089, 0.433, 20.829], [6.47, 7.43, 19.292], [2.801, 9.16, 24.841], [2.799, 5.661, 24.843], [4.096, 0.405, 24.471], [8.438, 3.942, 20.752], [4.509, 3.793, 19.273], [3.116, 3.871, 20.798], [0.471, 0.141, 14.926], [4.983, 5.494, 17.445], [9.775, 3.799, 19.125], [5.552, 9.298, 19.502], [2.846, 7.407, 22.884], [9.069, 7.96, 18.677], [5.24, 5.654, 24.894], [1.859, 3.627, 19.097], [8.05, 5.658, 24.848], [9.497, 2.151, 20.998], [5.714, 2.118, 19.651], [0.316, 3.907, 23.082], [9.411, 9.096, 21.015], [0.317, 7.407, 23.081], [10.494, 9.156, 24.894], [9.346, 7.406, 24.474], [6.893, 0.359, 19.372], [6.999, 2.17, 21.237], [5.766, 5.499, 19.446], [10.485, 10.13, 12.005], [0.385, 9.276, 19.632], [4.094, 3.904, 24.472], [8.096, 0.406, 22.89], [0.162, 5.926, 17.448], [8.052, 2.158, 24.849], [8.097, 7.405, 22.89], [0.432, 2.083, 19.496], [1.735, 5.5, 21.22], [6.683, 2.157, 23.374], [1.716, 9.205, 21.25], [4.259, 2.164, 21.147], [4.386, 0.558, 19.23], [2.845, 0.407, 22.885], [5.568, 0.407, 23.082], [9.348, 0.405, 24.473], [0.317, 0.406, 23.078], [1.431, 5.658, 23.368], [2.874, 7.378, 20.662], [5.242, 2.155, 24.899], [6.684, 9.156, 23.371], [8.332, 0.405, 20.785], [5.57, 7.405, 23.081], [9.346, 3.906, 24.476], [8.051, 9.159, 24.847], [8.144, 7.456, 20.698], [2.843, 3.907, 22.887], [10.493, 5.657, 24.896], [4.829, 9.805, 17.043], [7.056, 3.86, 19.25], [1.059, 7.407, 19.657], [5.003, 1.368, 14.992], [0.982, 8.42, 13.62], [2.806, 8.135, 15.801], [0.055, 4.042, 14.113], [7.936, 5.788, 16.956], [2.669, 5.845, 18.758], [3.01, 9.183, 17.129], [8.784, 0.258, 16.539], [4.954, 7.235, 12.787], [8.656, 4.654, 12.083], [9.67, 0.416, 19.179], [6.891, 9.14, 21.195], [8.077, 2.983, 14.496], [9.238, 6.955, 17.122], [9.745, 2.088, 12.016], [4.533, 1.287, 16.604], [9.235, 3.414, 13.232], [0.934, 9.31, 17.485], [0.006, 0.302, 16.589], [3.506, 8.321, 18.702], [9.546, 7.855, 15.661], [3.58, 2.869, 16.913], [8.234, 3.115, 16.917], [5.988, 1.961, 17.497], [3.364, 4.69, 17.479]]}, "structure_after_r2SCAN": {"cell_angstrom": [10.5, 10.5, 30.0], "elements": "O O O O O O O O O Si O O Si Si O Si Si Si O O O O O O O Si O O O O O Si O O O O O O O O O O Si Si Si O Si O O O Si O O O Si Si O O Si Si Si O Si O Si Si O O Si O Si Si O Hf O O O O O O O Hf Hf O O O Hf Hf O Hf O O O Hf Hf O Hf O O O Hf O O O O O O Hf O O O O Hf O O Hf O Hf Hf O O O O Hf O Hf O O O O O Hf O Hf Hf O Hf Hf O Hf O Hf O O O O O O Sr O O O O W O O O O O O W O W W O W O O O Sr O W", "tags": "1001000100101011101011011101100011011110001100100000001011101111101100002221211212211121211222111111121212112122211111221221121112222212212221221111111111111111111111111111", "positions_angstrom": [[2.862, 2.344, 10.143], [7.977, 2.748, 6.728], [0.426, 9.484, 7.311], [0.718, 1.713, 16.989], [2.584, 2.646, 5.601], [4.185, 0.449, 6.062], [9.515, 9.741, 5.124], [1.546, 5.712, 9.686], [2.039, 4.202, 7.627], [7.746, 1.691, 7.924], [0.777, 0.96, 9.956], [6.371, 1.012, 7.467], [2.287, 1.069, 9.33], [0.568, 9.525, 5.684], [3.1, 0.164, 16.317], [5.312, 5.033, 9.515], [1.556, 5.69, 11.29], [9.56, 9.828, 8.098], [5.615, 0.219, 10.164], [1.297, 8.131, 5.187], [8.576, 6.125, 10.004], [3.147, 10.242, 9.558], [8.597, 4.931, 5.487], [9.214, 7.993, 11.793], [7.525, 1.968, 9.51], [2.66, 2.761, 11.704], [0.085, 3.268, 6.099], [7.523, 6.594, 12.499], [5.822, 4.604, 12.722], [8.351, 9.051, 7.343], [9.152, 0.88, 7.928], [5.559, 10.349, 6.72], [4.029, 2.7, 12.54], [0.117, 6.113, 11.899], [2.138, 6.81, 7.363], [4.457, 8.332, 10.462], [9.617, 9.257, 9.582], [6.516, 2.102, 11.847], [1.948, 4.205, 11.81], [9.245, 4.48, 8.071], [2.243, 1.184, 7.753], [7.773, 6.522, 7.438], [8.916, 6.335, 11.598], [3.803, 7.977, 11.941], [9.147, 3.828, 6.563], [1.614, 5.299, 5.304], [5.397, 3.278, 11.906], [8.038, 7.598, 5.101], [1.598, 0.23, 5.351], [6.657, 4.666, 8.698], [1.607, 3.85, 6.109], [4.051, 5.562, 8.621], [10.165, 6.702, 6.467], [6.602, 9.758, 5.58], [6.895, 1.031, 10.682], [1.216, 6.734, 6.028], [1.682, 1.643, 12.366], [5.754, 6.132, 10.596], [4.633, 9.611, 9.5], [2.69, 1.112, 6.184], [6.024, 6.149, 12.198], [2.627, 6.777, 11.803], [9.192, 9.411, 11.115], [3.056, 9.136, 12.681], [0.449, 1.05, 11.54], [8.066, 5.465, 8.618], [4.994, 3.708, 10.388], [7.923, 10.397, 11.246], [8.619, 6.443, 6.065], [5.19, 9.317, 7.952], [2.451, 5.576, 8.375], [8.099, 9.102, 5.731], [6.005, 3.555, 22.693], [4.536, 7.055, 24.08], [3.24, 1.808, 24.456], [4.662, 5.553, 20.178], [5.682, 8.805, 24.506], [4.656, 8.765, 20.627], [3.438, 4.974, 15.127], [8.535, 3.556, 22.503], [7.401, 5.274, 20.763], [7.122, 5.305, 22.984], [1.871, 1.808, 22.981], [2.153, 1.783, 20.884], [9.869, 5.495, 20.16], [2.098, 0.04, 19.007], [1.873, 8.807, 22.978], [1.086, 5.045, 18.927], [10.934, 1.805, 24.507], [3.503, 0.106, 20.438], [6.904, 7.113, 18.902], [3.241, 8.81, 24.453], [3.239, 5.311, 24.454], [4.536, 0.055, 24.083], [8.839, 3.606, 20.351], [4.92, 3.472, 18.785], [3.576, 3.568, 20.381], [0.85, -0.037, 14.689], [5.564, 5.247, 16.951], [10.175, 3.453, 18.764], [5.981, 8.949, 19.155], [3.286, 7.057, 22.496], [9.495, 7.657, 18.334], [5.68, 5.304, 24.506], [2.193, 3.293, 18.957], [8.49, 5.308, 24.46], [9.903, 1.805, 20.651], [6.113, 1.786, 19.211], [0.755, 3.558, 22.694], [9.832, 8.731, 20.648], [0.756, 7.057, 22.693], [10.934, 8.807, 24.506], [9.786, 7.056, 24.086], [7.311, 0.012, 18.973], [7.409, 1.832, 20.829], [6.211, 5.148, 18.92], [10.451, 10.079, 11.958], [0.795, 8.883, 19.246], [4.534, 3.554, 24.084], [8.536, 0.057, 22.501], [0.467, 5.574, 17.01], [8.492, 1.808, 24.461], [8.537, 7.056, 22.502], [0.847, 1.742, 19.198], [2.196, 5.204, 20.798], [7.123, 1.807, 22.986], [2.127, 8.86, 20.87], [4.689, 1.844, 20.712], [4.8, 0.183, 18.839], [3.285, 0.057, 22.497], [6.008, 0.057, 22.694], [9.788, 0.055, 24.084], [0.757, 0.057, 22.69], [1.871, 5.308, 22.98], [3.313, 7.097, 20.331], [5.682, 1.806, 24.51], [7.124, 8.806, 22.983], [8.741, 0.055, 20.394], [6.01, 7.056, 22.693], [9.786, 3.556, 24.087], [8.491, 8.809, 24.459], [8.563, 7.099, 20.311], [3.283, 3.557, 22.499], [10.933, 5.307, 24.508], [5.212, 9.468, 16.574], [7.483, 3.486, 18.822], [1.596, 7.042, 19.196], [5.381, 0.932, 14.524], [1.008, 8.242, 13.383], [3.145, 7.821, 15.494], [-0.211, 3.593, 14.376], [8.246, 5.509, 16.716], [2.939, 5.317, 17.802], [3.418, 8.874, 16.794], [9.168, 0.102, 16.235], [4.982, 7.218, 12.802], [8.755, 4.639, 12.111], [10.087, 0.054, 18.814], [7.319, 8.814, 20.816], [7.759, 2.754, 14.177], [9.572, 6.651, 16.77], [9.671, 1.99, 11.894], [4.918, 0.933, 16.135], [9.11, 3.235, 13.152], [1.3, 8.976, 17.123], [0.394, 0.059, 16.348], [3.943, 7.967, 18.339], [9.793, 7.549, 15.291], [3.996, 2.593, 16.353], [8.716, 2.853, 16.527], [6.347, 1.588, 17.056], [3.965, 4.436, 16.646]]}, "run_times": ["melt and quench of 2 cells with the learned potential PET-MAD, 64 runs (172 atoms): 2,326 to 5,954 s each on 4 vCPUs (AMD EPYC, Intel Xeon).", "r²SCAN relaxation, 128 runs (172 atoms): 147 to 1,812 s each on 16 vCPUs (AMD EPYC, Intel Xeon).", "HSE06 single point, 4 runs (172 atoms): 486 to 867 s each on 16 vCPUs (AMD EPYC, Intel Xeon)."]}